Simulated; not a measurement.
{"formula": "AgFeO2", "space_group": "C2/c", "property": "phonon spectrum", "method": {"name": "harmonic phonons by finite displacements in r²SCAN+U", "program": "The DFT code for the forces and phonopy 4.13 for the interpolation, with our own scripts for the force constants and sums", "known_error": "In our tests of r²SCAN on magnetic insulators, mostly with a U, the highest optical frequency at Γ, without any longitudinal shift, was typically 1% from the measured one and at worst 35% (17 crystals), and the entropy, which lacks the spins' part, up to 22% too low (4)."}, "notes": ["The force constants are from frozen waves at 14 distinct wavevectors, on a superlattice that is at least 11 Å across.", "Its magnetic state has less symmetry than its space group, as has any distortion that comes with it, which can split modes, and where it makes two kinds of one named point, the softer is listed.", "The LO–TO splitting is from Born charges and ε∞ found by perturbation theory with PBEsol+U, on the crystal as relaxed in PBEsol+U, with a U of 3.5 eV on Fe, so the longitudinal modes and the highest frequency are less sure than the rest.", "The sums over the modes are given whether or not the crystal survives to each temperature, and leave out anharmonicity, thermal expansion and the spins' part.", "An instability between the calculated wavevectors could be missed, as could a weak one to a uniform strain.", "The Debye temperature is that of a Debye spectrum with the same mean frequency, and can lie far from the usual one, which rests on the sound waves.", "The dispersion's lines are in the reciprocal axes of the conventional cell, and run from Γ up to the wave that doubles the primitive cell. A point with * is interpolated, which is least sure for the lowest branches, and can make a real mode imaginary. At ζ = 0 the longitudinal modes have their shift for that direction.", "Wavevectors q are in the reciprocal axes of the conventional cell.", "The remaining notes are on the crystal's structure and ground state.", "A non-collinear magnetic order, of which none was calculated, may be lower.", "In our tests on oxides, the gap in r²SCAN with a U missed measured ones by 0.5 eV on average, and was about as often too wide as too narrow.", "r²SCAN+U can choose the wrong magnetic order, or give one to a crystal that really has none."], "values": {"has_imaginary_modes": false, "highest_frequency_cm-1": 622, "optical_frequencies_at_gamma_cm-1": [12, 65, 75, 125, 161, 168, 191, 262, 297, 299, 323, 338, 347, 354, 394, 399, 422, 491, 538, 538, 595], "frequencies_at_zone_boundary_cm-1": {"q = (1, 0, 0)": [19, 35, 45, 48, 52, 139, 153, 166, 167, 189, 196, 292, 294, 320, 336, 347, 356, 388, 422, 433, 508, 553, 575, 622], "q = (0, 0, 1/2)": [32, 32, 76, 76, 129, 131, 140, 140, 203, 206, 242, 244, 311, 327, 361, 366, 375, 378, 457, 465, 507, 508, 570, 574], "q = (1, 0, 1/2)": [35, 35, 111, 111, 130, 132, 142, 143, 204, 204, 224, 226, 303, 322, 366, 369, 371, 374, 424, 432, 519, 521, 588, 589], "q = (1/2, 1/2, 0)": [47, 82, 90, 115, 139, 151, 170, 189, 219, 222, 309, 318, 329, 338, 349, 362, 375, 408, 464, 486, 512, 529, 535, 559], "q = (1/2, 1/2, 1/2)": [85, 89, 117, 138, 138, 144, 150, 163, 177, 178, 318, 320, 331, 339, 363, 375, 401, 422, 425, 447, 510, 540, 549, 557]}, "dispersion_cm-1": {"(ζ, 0, 0)": {"ζ = 0": [0, 0, 0, 19, 65, 75, 125, 161, 169, 191, 261, 299, 300, 323, 338, 347, 354, 395, 401, 422, 538, 538, 575, 595], "ζ = 1/4*": [9, 12, 19, 49, 65, 72, 126, 160, 169, 191, 256, 297, 299, 324, 339, 344, 355, 399, 401, 422, 530, 544, 579, 601], "ζ = 1/2": [19, 20, 24, 62, 66, 95, 130, 158, 168, 190, 241, 295, 297, 325, 335, 343, 355, 395, 413, 423, 521, 549, 581, 615], "ζ = 3/4*": [19, 29, 35, 56, 57, 136, 136, 155, 168, 190, 217, 293, 295, 322, 335, 346, 355, 390, 421, 428, 512, 552, 578, 622], "ζ = 1": [19, 35, 45, 48, 52, 139, 153, 166, 167, 189, 196, 292, 294, 320, 336, 347, 356, 388, 422, 433, 508, 553, 575, 622]}, "(0, ζ, 0)": {"ζ = 0": [0, 0, 0, 12, 66, 75, 125, 163, 168, 192, 261, 297, 319, 333, 339, 354, 394, 399, 415, 488, 491, 538, 543, 595], "ζ = 1/4*": [46, 53, 71, 75, 124, 128, 148, 189, 213, 232, 256, 302, 304, 334, 345, 367, 385, 386, 480, 483, 504, 527, 531, 586], "ζ = 1/2": [47, 83, 90, 122, 123, 163, 166, 189, 220, 222, 311, 315, 333, 335, 350, 363, 382, 397, 466, 486, 513, 525, 543, 556], "ζ = 3/4*": [50, 62, 73, 115, 120, 140, 148, 189, 199, 222, 258, 298, 298, 338, 360, 368, 378, 400, 453, 486, 506, 511, 535, 594], "ζ = 1": [19, 35, 45, 48, 52, 139, 153, 166, 167, 189, 196, 292, 294, 320, 336, 347, 356, 388, 422, 433, 508, 553, 575, 622]}, "(0, 0, ζ)": {"ζ = 0": [0, 0, 0, 13, 65, 75, 125, 161, 168, 191, 262, 299, 323, 338, 347, 354, 391, 397, 422, 449, 498, 538, 538, 595], "ζ = 1/8*": [14, 18, 21, 47, 68, 91, 123, 165, 166, 189, 259, 297, 321, 341, 343, 356, 388, 394, 426, 453, 498, 531, 546, 593], "ζ = 1/4*": [21, 32, 36, 79, 84, 117, 131, 159, 170, 187, 252, 289, 316, 334, 348, 361, 380, 389, 436, 463, 498, 524, 556, 586], "ζ = 3/8*": [27, 34, 57, 88, 113, 116, 147, 159, 176, 199, 243, 268, 312, 329, 356, 366, 374, 384, 448, 469, 500, 517, 564, 579], "ζ = 1/2": [32, 32, 76, 76, 129, 131, 140, 140, 203, 206, 242, 244, 311, 327, 361, 366, 375, 378, 457, 465, 507, 508, 570, 574]}}, "density_of_states": {"bin_width_cm-1": 40, "percent_of_modes": [2, 8, 9, 10, 10, 5, 3, 7, 11, 10, 4, 5, 6, 7, 4, 1]}, "mean_frequency_cm-1": 295, "mean_frequency_by_element_cm-1": {"Ag": 121, "Fe": 231, "O": 413}, "debye_temperature_of_the_mean_frequency_K": 565, "widest_gap_cm-1": 0, "zero_point_energy_meV_per_atom": 54.8, "vibrational_free_energy_meV_per_atom": {"50 K": 54, "100 K": 52, "200 K": 40, "298 K": 19, "600 K": -82, "1000 K": -274}, "vibrational_entropy_J_per_K_mol_atoms": {"50 K": 2.5, "100 K": 7.1, "200 K": 16.3, "298 K": 23.9, "600 K": 39.5, "1000 K": 51.8}, "isochoric_heat_capacity_J_per_K_mol_atoms": {"50 K": 4.3, "100 K": 9.6, "200 K": 17.0, "298 K": 20.5, "600 K": 23.7, "1000 K": 24.5}, "isochoric_specific_heat_at_298_K_J_per_g_K": 0.419, "mean_on_site_force_constant_N_per_m": {"Ag": 134, "Fe": 212, "O": 173}, "rms_displacement_along_one_axis_at_298_K_Å": {"Ag": 0.115, "Fe": 0.076, "O": 0.08}, "rms_displacement_along_one_axis_at_0_K_Å": {"Ag": 0.043, "Fe": 0.041, "O": 0.054}, "rms_displacement_by_axis_at_298_K_Å": {"Ag": {"a": 0.082, "b": 0.157, "c": 0.089}, "Fe": {"a": 0.085, "b": 0.068, "c": 0.071}, "O": {"a": 0.079, "b": 0.079, "c": 0.081}}}, "measured": ["Measured on AgFeO2 (3R delafossite, R-3m): highest zone-centre phonon 645 cm⁻¹ (single crystal, 300 K, Raman spectroscopy)."], "structure": {"cell": {"a": 12.737, "b": 3, "c": 5.426, "beta": 108.12}, "sites": [["Ag", "4a", 0, 0, 0], ["Fe", "4c", 0.25, 0.25, 0], ["O", "8f", 0.1654, 0.2414, 0.6073]], "relaxed_in": "r²SCAN+U (U = 2.5 eV on Fe)", "starting_structure": "a calculated one from the Alexandria database"}, "ground_state": {"method": "r²SCAN+U", "program": "dft", "energy_above_hull_meV_per_atom": 54, "magnetic_order": "antiferromagnetic"}, "notes_on_the_results": {"notes": ["The optical frequencies at Γ are without the shift of the longitudinal modes, which takes none above the highest.", "The zone's boundary is listed only where a wave doubles the cell. The softest mode there has 100% of its kinetic energy on Ag, and moves the atoms mostly along b. Ag moves furthest.", "The spectrum has no gap wider than 6 cm⁻¹.", "The forces are those of its calculated antiferromagnetic order at 0 K.", "The remaining notes are on the crystal's structure and ground state.", "The crystal lies 54 meV per atom above another structure of this formula, a measured one (COD 4331398) in space group R-3m."]}, "run_times": {"this_property": ["r²SCAN+U single point, 255 runs (spin-polarised): from 14 s (16 atoms, 128 k-points) to 11 min (64 atoms, 32 k-points) on 16 vCPUs, summing to 9.4 h.", "PBEsol+U single point (16 atoms, 54 k-points, spin-polarised): 20 s on 4 vCPUs (Intel Xeon).", "PBEsol+U single point, 2 runs (16 atoms, spin-polarised): 13 s (320 k-points) and 15 s (225 k-points) on 16 vCPUs.", "PBEsol+U relaxation (16 atoms, 120 k-points, spin-polarised, 6 steps): 53 s on 16 vCPUs (Intel Xeon).", "PBEsol+U single point with band energies, 2 runs (16 atoms, 225 k-points, spin-polarised): 24 s (bands at 51 k-points) and 87 s (bands at 184 k-points) on 16 vCPUs (Intel Xeon).", "PBEsol+U DFPT permittivity and Born charges with their ground state (16 atoms, 135 k-points, further k-points of its own for the field's response, spin-polarised): 61 s on 16 vCPUs (Intel Xeon).", "phonopy, phonon spectrum and thermal properties from given force constants (8 atoms): 4 s on 4 vCPUs (AMD EPYC).", "phonopy, phonon density of states from given force constants (8 atoms): 3 s on 4 vCPUs (AMD EPYC).", "phonopy, phonon dispersion from given force constants (8 atoms): 2 s on 4 vCPUs (AMD EPYC).", "Together these used 152 vCPU-hours."]}}